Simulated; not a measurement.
{"series": "The ions of TaF₂₋ₙ(NH2)ₙ, in the gas", "what_changes": "the number of F ligands that NH2 replaces, n", "about": "These values are gathered from the members' own records, and the series may have further members that aren't given here. A pair of members is compared in the methods that have both. The methods disagree on it if two put it in opposite orders, each by more than any stated margin, and it's otherwise too close to tell if one is within that margin. Signs are counted likewise. A percentage is null where the mean size is within the margin. Agreement between methods doesn't show that they're right.", "quantities": [{"quantity": "the vertical ionisation energy, in eV", "methods_and_checks": ["Single points in PySCF, in a triple-zeta basis with diffuse functions (quadruple zeta for CCSD(T)), on ωB97X-D3(BJ) structures, with a shared spin–orbit shift and, unless the value is vertical, zero-point energy. A member may never have been made. The check that follows covers only the members that are marked as within it. On 24 measured vertical ionisation energies of transition metals' compounds (d⁰ and d¹⁰ halides and oxides, metallocenes and two carbonyls), ωB97M-V is off by a mean of 0.22 eV (2.3%), which passes the limit of 5% that was set beforehand, as do its trends."], "members": [{"member": "TaF2", "note": "The methods disagree on the spin of TaF2: the doublet is lower in ωB97M-V, by up to 0.05 eV. The relaxed TaF2 is taken as the quartet in every method.", "ωB97M-V": 8.45, "PBE0-D3(BJ)": 8.6, "r²SCAN-D4": 8.54, "B2GP-PLYP-D3(BJ)": 8.41, "CCSD(T)": 8.46}, {"member": "TaF(NH2)", "note": "The methods disagree on the spin of TaF(NH2): the quartet is lower in PBE0-D3(BJ), by up to 0.08 eV. The relaxed TaF(NH2) is taken as the doublet in every method. In the reference determinant of B2GP-PLYP-D3(BJ), TaF(NH2) is a mixture of spins (⟨S²⟩ is 1.31, against 0.75 for a pure doublet), which makes B2GP-PLYP-D3(BJ) less sure.", "ωB97M-V": 7.52, "PBE0-D3(BJ)": 7.32, "r²SCAN-D4": 7.33, "B2GP-PLYP-D3(BJ)": 7.32, "CCSD(T)": 7.45}, {"member": "Ta(NH2)2", "ωB97M-V": 6.67, "PBE0-D3(BJ)": 6.42, "r²SCAN-D4": 6.39, "B2GP-PLYP-D3(BJ)": 6.54, "CCSD(T)": 6.65}], "agreement": {"margin": 0.05, "all methods": {"on_each_member's_sign": {"agree": 3, "disagree": 0}, "on_each_pair's_order": {"agree": 3, "disagree": 0}}, "PBE0-D3(BJ) against ωB97M-V": {"on_each_member's_sign": {"agree": 3, "disagree": 0}, "on_each_pair's_order": {"agree": 3, "disagree": 0}, "mean_difference": -0.1, "mean_absolute_difference_as_percent_of_the_mean_size": 2.7, "mean_absolute_difference_in_changes_between_members_as_percent_of_their_mean_size": 22.5}, "r²SCAN-D4 against ωB97M-V": {"on_each_member's_sign": {"agree": 3, "disagree": 0}, "on_each_pair's_order": {"agree": 3, "disagree": 0}, "mean_difference": -0.127, "mean_absolute_difference_as_percent_of_the_mean_size": 2.5, "mean_absolute_difference_in_changes_between_members_as_percent_of_their_mean_size": 20.8}, "B2GP-PLYP-D3(BJ) against ωB97M-V": {"on_each_member's_sign": {"agree": 3, "disagree": 0}, "on_each_pair's_order": {"agree": 3, "disagree": 0}, "mean_difference": -0.123, "mean_absolute_difference_as_percent_of_the_mean_size": 1.6, "mean_absolute_difference_in_changes_between_members_as_percent_of_their_mean_size": 9.0}, "CCSD(T) against ωB97M-V": {"on_each_member's_sign": {"agree": 3, "disagree": 0}, "on_each_pair's_order": {"agree": 3, "disagree": 0}, "mean_difference": -0.0267, "mean_absolute_difference_as_percent_of_the_mean_size": 0.4, "mean_absolute_difference_in_changes_between_members_as_percent_of_their_mean_size": 4.5}}}, {"quantity": "the adiabatic ionisation energy, in eV", "methods_and_checks": ["Single points in PySCF, in a triple-zeta basis with diffuse functions (quadruple zeta for CCSD(T)), on ωB97X-D3(BJ) structures, with a shared spin–orbit shift and, unless the value is vertical, zero-point energy. A member may never have been made. Each ion has the lowest form that any start reached. Other isomers weren't searched for, and may lie lower. The check that follows covers only the members that are marked as within it. On 23 measured adiabatic ionisation energies of transition metals' compounds (small oxides, carbonyls, Cp compounds and three monofluorides), ωB97M-V is off by a mean of 0.22 eV (2.9%), which passes the limit of 5% that was set beforehand, as do its trends."], "members": [{"member": "TaF2", "note": "The methods disagree on the spin of TaF2: the doublet is lower in ωB97M-V, by up to 0.05 eV. The relaxed TaF2 is taken as the quartet in every method.", "ωB97M-V": 7.99, "PBE0-D3(BJ)": 8.1, "r²SCAN-D4": 8.02, "B2GP-PLYP-D3(BJ)": 8.04, "CCSD(T)": 8.11}, {"member": "TaF(NH2)", "note": "The methods disagree on the spin of TaF(NH2): the quartet is lower in PBE0-D3(BJ), by up to 0.08 eV. The relaxed TaF(NH2) is taken as the doublet in every method. In the reference determinant of B2GP-PLYP-D3(BJ), TaF(NH2) is a mixture of spins (⟨S²⟩ is 1.31, against 0.75 for a pure doublet), which makes B2GP-PLYP-D3(BJ) less sure. Its own record has more doubts.", "ωB97M-V": 7.33, "PBE0-D3(BJ)": 7.12, "r²SCAN-D4": 7.13, "B2GP-PLYP-D3(BJ)": 7.18, "CCSD(T)": 7.33}, {"member": "Ta(NH2)2", "note": "The singlet of Ta(NH2)2⁺ lies too close to its triplet to be sure of its spin.", "ωB97M-V": 6.5, "PBE0-D3(BJ)": 6.23, "r²SCAN-D4": 6.21, "B2GP-PLYP-D3(BJ)": 6.39, "CCSD(T)": 6.52}], "agreement": {"margin": 0.05, "all methods": {"on_each_member's_sign": {"agree": 3, "disagree": 0}, "on_each_pair's_order": {"agree": 3, "disagree": 0}}, "PBE0-D3(BJ) against ωB97M-V": {"on_each_member's_sign": {"agree": 3, "disagree": 0}, "on_each_pair's_order": {"agree": 3, "disagree": 0}, "mean_difference": -0.123, "mean_absolute_difference_as_percent_of_the_mean_size": 2.7, "mean_absolute_difference_in_changes_between_members_as_percent_of_their_mean_size": 25.5}, "r²SCAN-D4 against ωB97M-V": {"on_each_member's_sign": {"agree": 3, "disagree": 0}, "on_each_pair's_order": {"agree": 3, "disagree": 0}, "mean_difference": -0.153, "mean_absolute_difference_as_percent_of_the_mean_size": 2.4, "mean_absolute_difference_in_changes_between_members_as_percent_of_their_mean_size": 21.5}, "B2GP-PLYP-D3(BJ) against ωB97M-V": {"on_each_member's_sign": {"agree": 3, "disagree": 0}, "on_each_pair's_order": {"agree": 3, "disagree": 0}, "mean_difference": -0.07, "mean_absolute_difference_as_percent_of_the_mean_size": 1.4, "mean_absolute_difference_in_changes_between_members_as_percent_of_their_mean_size": 13.4}, "CCSD(T) against ωB97M-V": {"on_each_member's_sign": {"agree": 3, "disagree": 0}, "on_each_pair's_order": {"agree": 3, "disagree": 0}, "mean_difference": 0.0467, "mean_absolute_difference_as_percent_of_the_mean_size": 0.6, "mean_absolute_difference_in_changes_between_members_as_percent_of_their_mean_size": 8.1}}}, {"quantity": "the adiabatic electron affinity, in eV", "methods_and_checks": ["Single points in PySCF, in a triple-zeta basis with diffuse functions (quadruple zeta for CCSD(T)), on ωB97X-D3(BJ) structures, with a shared spin–orbit shift and, unless the value is vertical, zero-point energy. A member may never have been made. Each ion has the lowest form that any start reached. Other isomers weren't searched for, and may lie lower. The check that follows covers only the members that are marked as within it. On 36 measured adiabatic electron affinities of transition metals' compounds (mostly oxides and carbonyls, with only two halides), ωB97M-V is off by a mean of 0.20 eV (9.8%), which passes the limit of 12% that was set beforehand, as do its trends."], "members": [{"member": "TaF2", "note": "The methods disagree on the spin of TaF2: the doublet is lower in ωB97M-V, by up to 0.05 eV. The relaxed TaF2 is taken as the quartet in every method. The methods disagree on the spin of TaF2⁻: the singlet is lower in r²SCAN-D4, by up to 0.10 eV. The relaxed TaF2⁻ is taken as the triplet in every method.", "ωB97M-V": 1.52, "PBE0-D3(BJ)": 1.21, "r²SCAN-D4": 1.07, "B2GP-PLYP-D3(BJ)": 1.39, "CCSD(T)": 1.46}, {"member": "TaF(NH2)", "note": "The methods disagree on the spin of TaF(NH2): the quartet is lower in PBE0-D3(BJ), by up to 0.08 eV. The relaxed TaF(NH2) is taken as the doublet in every method. The methods disagree on the spin of TaF(NH2)⁻: the singlet is lower in r²SCAN-D4, by up to 0.06 eV. The relaxed TaF(NH2)⁻ is taken as the triplet in every method. Its own record has more doubts.", "ωB97M-V": 0.7, "PBE0-D3(BJ)": 0.68, "r²SCAN-D4": 0.5, "B2GP-PLYP-D3(BJ)": 0.73, "CCSD(T)": 0.8}, {"member": "Ta(NH2)2", "note": "In the reference determinant of B2GP-PLYP-D3(BJ), Ta(NH2)2⁻ is a mixture of spins (⟨S²⟩ is 2.30, against 2.00 for a pure triplet), which makes B2GP-PLYP-D3(BJ) less sure.", "ωB97M-V": 0.22, "PBE0-D3(BJ)": 0.26, "r²SCAN-D4": 0.16, "B2GP-PLYP-D3(BJ)": 0.16, "CCSD(T)": 0.33}], "agreement": {"margin": 0.05, "all methods": {"on_each_member's_sign": {"agree": 3, "disagree": 0}, "on_each_pair's_order": {"agree": 3, "disagree": 0}}, "PBE0-D3(BJ) against ωB97M-V": {"on_each_member's_sign": {"agree": 3, "disagree": 0}, "on_each_pair's_order": {"agree": 3, "disagree": 0}, "mean_difference": -0.0967, "mean_absolute_difference_as_percent_of_the_mean_size": 15.2, "mean_absolute_difference_in_changes_between_members_as_percent_of_their_mean_size": 26.9}, "r²SCAN-D4 against ωB97M-V": {"on_each_member's_sign": {"agree": 3, "disagree": 0}, "on_each_pair's_order": {"agree": 3, "disagree": 0}, "mean_difference": -0.237, "mean_absolute_difference_as_percent_of_the_mean_size": 29.1, "mean_absolute_difference_in_changes_between_members_as_percent_of_their_mean_size": 30.0}, "B2GP-PLYP-D3(BJ) against ωB97M-V": {"on_each_member's_sign": {"agree": 3, "disagree": 0}, "on_each_pair's_order": {"agree": 3, "disagree": 0}, "mean_difference": -0.0533, "mean_absolute_difference_as_percent_of_the_mean_size": 9.0, "mean_absolute_difference_in_changes_between_members_as_percent_of_their_mean_size": 12.3}, "CCSD(T) against ωB97M-V": {"on_each_member's_sign": {"agree": 3, "disagree": 0}, "on_each_pair's_order": {"agree": 3, "disagree": 0}, "mean_difference": 0.05, "mean_absolute_difference_as_percent_of_the_mean_size": 11.1, "mean_absolute_difference_in_changes_between_members_as_percent_of_their_mean_size": 13.1}}}, {"quantity": "the peak of the total cross section for ionisation by electrons, in Å²", "methods_and_checks": ["The binary-encounter-Bethe (BEB) model, on PySCF's Hartree–Fock orbitals with its threshold moved to DFT's ionisation energy, or on G₀W₀'s levels from ωB97X-D3(BJ). Both have core potentials beyond Ne. On 1 measured peak cross section of a transition metal's compound, BEB on Hartree–Fock's levels is off by 0.30 Å² (2.0%), but that is too few to judge."], "members": [{"member": "TaF2", "note": "The methods disagree on the spin of TaF2: the doublet is lower in ωB97M-V, by up to 0.05 eV. The relaxed TaF2 is taken as the quartet in every method.", "BEB on Hartree–Fock's levels": 6.74, "BEB on G₀W₀'s levels": 7.66}, {"member": "TaF(NH2)", "note": "The methods disagree on the spin of TaF(NH2): the quartet is lower in PBE0-D3(BJ), by up to 0.08 eV. The relaxed TaF(NH2) is taken as the doublet in every method. In the reference determinant of B2GP-PLYP-D3(BJ), TaF(NH2) is a mixture of spins (⟨S²⟩ is 1.31, against 0.75 for a pure doublet), which makes B2GP-PLYP-D3(BJ) less sure.", "BEB on Hartree–Fock's levels": 8.53, "BEB on G₀W₀'s levels": 9.96}, {"member": "Ta(NH2)2", "BEB on Hartree–Fock's levels": 11.0, "BEB on G₀W₀'s levels": 12.9}], "agreement": {"BEB on G₀W₀'s levels against BEB on Hartree–Fock's levels": {"on_each_member's_sign": {"agree": 3, "disagree": 0}, "on_each_pair's_order": {"agree": 3, "disagree": 0}, "mean_difference": 1.42, "mean_absolute_difference_as_percent_of_the_mean_size": 16.2, "mean_absolute_difference_in_changes_between_members_as_percent_of_their_mean_size": 23.0}}}, {"quantity": "the mean static electronic polarisability, in Å³", "methods_and_checks": ["ωB97M-V without its VV10 term, in PySCF, with all electrons in x2c-TZVPPall and diffuse functions. The polarisability is the electronic part alone, from the dipole in small static fields. The check that follows covers only the members that are marked as within it. On 16 measured polarisabilities (of hydrides, halides, three metallocenes and OsO4), ωB97M-V is off by a mean of 0.31 Å³ (3.6%), which passes the limit of 6% that was set beforehand, as do its trends."], "members": [{"member": "TaF2", "note": "The methods disagree on the spin of TaF2: the doublet is lower in ωB97M-V, by up to 0.05 eV. The relaxed TaF2 is taken as the quartet in every method.", "ωB97M-V": 7.6}, {"member": "TaF(NH2)", "note": "The methods disagree on the spin of TaF(NH2): the quartet is lower in PBE0-D3(BJ), by up to 0.08 eV. The relaxed TaF(NH2) is taken as the doublet in every method. In the reference determinant of B2GP-PLYP-D3(BJ), TaF(NH2) is a mixture of spins (⟨S²⟩ is 1.31, against 0.75 for a pure doublet), which makes B2GP-PLYP-D3(BJ) less sure.", "ωB97M-V": 10.5}, {"member": "Ta(NH2)2", "ωB97M-V": 13.3}]}]}